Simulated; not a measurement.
{"material": "amorphous SiO₂/largely crystalline HfO₂ with an oxide layer of 75% V and 25% Ta", "family": "dipole layers between amorphous silica and largely crystalline hafnia", "design": {"dopant": "Ta", "codopant": "V", "share": 75}, "added_cations_1e14_per_cm2": {"Ta": 1.81, "V": 5.44}, "method": "Learned potentials made this structure. NEP89 quenched the two films, and PET-MAD relaxed them, and then, with every mass set to 25 u, melted the middle of the stack at 5000 K, held it at 3200 K for 4.5 ps, cooled it to 1400 K in 9 ps and then to 100 K, and relaxed it. r²SCAN at 500 eV (PAW, Γ point, dipole correction) then relaxed it for up to 12 steps, towards 0.12 eV/Å. Atoms tagged 0 stayed where the potentials put them, and those tagged 2 moved as one body. The undoped stacks' and crystalline oxides' values were calculated beforehand in the DFT code, with the same PAW files. A threshold shift is the vacuum step of a blank, which is the same stack with a layer of HfO₂, less this stack's.", "check_against_measurements": "This method missed its check: for six elements, differences between mean shifts were 0.32 V off, where 0.25 was allowed and predicting no change gives 0.44. That supports a large change's direction, and not its size. The other quantities are unchecked. No measured shift was compared for V.", "limits": "There is no silicon channel, gate metal or fixed charge, and the layer was put at the interface by hand. The potentials have no explicit long-range electrostatics. PET-MAD's energies favour large dipoles more than r²SCAN's do, so it probably exaggerates differences between layers. The slab's free faces can set its gap. The melt's height is fixed by an assumed volume for each oxide, which the added thickness mostly repeats.", "note": "This is one small glass. Its step scatters from glass to glass by 0.6 to 1.2 V, depending on the layer, so only the mean of many is a prediction. A state's shares are as the DFT code divides it among the atoms, and another division would give other shares.", "zero_of_the_shifts": "The blank only adds HfO₂ to HfO₂, which should shift nothing, yet its vacuum step lies 0.26 ± 0.05 V from that of the stack with no layer, for an unknown cause. So the zero of these shifts is unsure by about that much, and those from the blank were mostly more negative than the measured ones.", "threshold_shift_of_all_cells_V": {"mean": -0.383, "standard_error": 0.068, "cells": 124, "mean_from_the_stack_with_no_layer": -0.123}, "r2SCAN": {"vacuum_step_hafnia_less_silica_eV": -0.759, "slab_gap_eV": 2.192, "highest_filled_state_shares": {"O": 0.96, "Si": 0.0, "Hf": 0.04, "V": 0.0, "Ta": 0.0}, "lowest_empty_state_shares": {"O": 0.26, "Si": 0.01, "Hf": 0.02, "V": 0.71, "Ta": 0.0}, "threshold_shift_V": -0.386, "largest_force_left_eV_per_angstrom": 0.124, "dopants": {"Ta": {"effective_coordination_number": 4.71, "oxygen_bond_angstrom": 1.898, "share_of_its_oxygens_on_Si": 0.3, "share_of_its_oxygens_on_Hf": 0.7}, "V": {"effective_coordination_number": 3.92, "oxygen_bond_angstrom": 1.712, "share_of_its_oxygens_on_Si": 0.19, "share_of_its_oxygens_on_Hf": 0.62}}, "Si_O_Si_bridges": 41, "oxygens_on_one_Si": 14, "O_O_bonds": 0}, "structure_from_the_learned_potentials": {"cell_angstrom": [10.5, 10.5, 30.0], "elements": "O O O O O O O O O Si O O Si Si O Si Si Si O O O O O O O Si O O O O O Si O O O O O O O O O O Si Si Si O Si O O O Si O O O Si Si O O Si Si Si O Si O Si Si O O Si O Si Si O Hf O O Hf Hf Hf O O Hf Hf O O O O Hf O O O O Hf Hf Hf Hf Hf O O O O Hf Hf O O O Hf O Hf O O O Hf Hf O O Hf O O Hf O Hf O O O Hf Hf O O O O O O Hf O O O O O O O O O O O O O O O V O V O Ta O O O V O V O O O O O Ta V V O O O O", "tags": "0110111011010100010100100010011100100001110011011111110100010000010011112111221212211112112211111122211222221222112122222212122111112212221211111111111111111111111111111111", "positions_angstrom": [[2.528, 2.356, 7.819], [2.28, 7.536, 10.96], [9.086, 0.295, 10.584], [9.384, 2.866, 5.546], [4.271, 2.886, 13.106], [3.268, 5.489, 12.384], [7.438, 4.256, 12.036], [5.701, 1.542, 8.205], [4.776, 2.059, 10.556], [2.277, 8.501, 9.661], [9.777, 0.232, 5.816], [8.94, 8.274, 10.53], [1.121, 2.605, 8.593], [1.373, 1.76, 11.697], [4.651, 5.591, 5.277], [5.046, 5.304, 8.431], [5.757, 1.38, 6.592], [9.761, 9.528, 9.844], [10.267, 6.33, 7.632], [9.402, 2.758, 11.47], [6.161, 8.542, 7.934], [0.676, 4.146, 8.437], [2.222, 0.343, 19.425], [8.3, 8.687, 6.265], [2.06, 7.514, 8.417], [2.782, 2.344, 6.201], [2.789, 1.031, 11.912], [6.246, 7.569, 5.491], [6.214, 5.723, 7.399], [8.003, 1.047, 13.0], [0.932, 9.419, 9.912], [7.532, 8.178, 11.405], [2.756, 3.814, 5.513], [6.211, 10.37, 6.117], [7.399, 2.665, 9.936], [10.495, 1.789, 7.752], [9.468, 9.701, 8.271], [2.093, 6.323, 6.108], [4.251, 1.66, 5.979], [3.814, 9.058, 9.458], [1.225, 2.088, 10.111], [6.257, 8.64, 10.487], [6.706, 8.83, 6.437], [8.045, 3.649, 6.133], [1.578, 0.091, 16.5], [2.298, 7.693, 13.636], [3.29, 5.213, 6.095], [9.372, 2.666, 18.18], [2.211, 3.1, 18.48], [4.847, 6.66, 9.322], [4.253, 1.703, 12.021], [5.459, 4.081, 9.312], [5.246, 0.488, 12.407], [0.359, 1.179, 16.512], [1.117, 7.121, 7.146], [8.304, 3.731, 10.786], [1.428, 1.684, 5.552], [7.371, 4.934, 5.305], [9.78, 4.975, 8.398], [7.133, 5.526, 13.013], [6.162, 5.963, 5.794], [6.855, 2.518, 6.156], [9.676, 9.382, 6.7], [8.59, 4.231, 7.573], [10.389, 1.69, 6.12], [5.266, 8.239, 9.275], [3.717, 4.89, 7.626], [0.492, 8.458, 6.455], [9.196, 1.197, 11.935], [9.086, 4.889, 9.902], [5.853, 2.534, 9.478], [9.498, 1.24, 17.403], [3.666, 9.082, 24.723], [3.951, 4.54, 14.107], [0.284, 2.805, 20.328], [5.7, 5.31, 13.737], [1.917, 2.681, 24.293], [1.917, 7.93, 24.291], [7.414, 3.738, 18.725], [7.168, 6.641, 24.66], [7.03, 9.231, 17.052], [3.666, 5.266, 23.193], [5.417, 7.929, 24.292], [7.686, 4.3, 16.611], [9.517, 0.244, 18.741], [3.788, 6.164, 18.492], [3.952, 2.542, 20.584], [0.17, 0.017, 23.192], [5.099, 8.06, 19.886], [8.179, 5.767, 14.221], [0.164, 3.832, 24.717], [5.416, 9.397, 22.904], [2.086, 1.931, 20.59], [5.713, 1.576, 20.497], [5.285, 6.125, 20.398], [0.593, 9.545, 19.448], [3.502, 8.544, 14.999], [7.148, 5.824, 21.126], [0.168, 6.642, 24.659], [3.668, 1.392, 24.665], [1.917, 4.146, 22.901], [0.321, 4.134, 18.685], [6.388, 0.701, 17.126], [8.919, 9.4, 22.9], [1.919, 1.419, 22.711], [8.92, 6.671, 22.705], [8.917, 2.679, 24.286], [0.168, 9.084, 24.717], [8.88, 1.445, 20.506], [7.164, 3.83, 24.712], [5.414, 1.418, 22.705], [7.168, 1.39, 24.656], [8.979, 6.485, 20.569], [1.757, 6.562, 20.508], [5.417, 6.668, 22.708], [7.216, 6.686, 11.889], [5.415, 2.68, 24.286], [8.916, 4.149, 22.898], [8.922, 1.421, 22.703], [0.166, 5.265, 23.191], [1.919, 6.668, 22.708], [7.167, 0.014, 23.19], [0.087, 0.25, 21.067], [3.667, 3.833, 24.719], [8.941, 4.979, 19.197], [7.166, 5.266, 23.191], [3.667, 0.015, 23.197], [0.156, 5.42, 21.125], [5.188, 9.008, 14.228], [7.269, 0.28, 21.062], [2.366, 8.358, 19.806], [4.063, 10.452, 21.118], [1.92, 9.394, 22.899], [8.918, 7.932, 24.288], [7.403, 2.933, 20.727], [3.667, 6.641, 24.663], [0.167, 1.391, 24.663], [5.414, 4.147, 22.897], [5.147, 0.19, 18.772], [7.167, 9.082, 24.716], [8.709, 6.895, 16.498], [5.063, 2.459, 17.569], [3.505, 5.568, 21.074], [10.458, 7.894, 20.387], [2.12, 9.944, 15.13], [7.556, 9.046, 12.761], [2.929, 0.994, 16.879], [8.24, 1.026, 16.474], [9.803, 3.96, 14.392], [3.421, 2.618, 17.249], [0.458, 5.839, 12.427], [0.626, 4.38, 13.479], [6.01, 0.84, 15.175], [6.475, 10.408, 13.615], [7.115, 1.683, 18.793], [10.264, 4.763, 16.723], [3.845, 6.48, 15.603], [4.411, 6.904, 17.192], [1.11, 9.419, 17.496], [8.887, 5.122, 15.805], [3.968, 8.587, 17.148], [5.813, 4.691, 19.15], [1.812, 4.918, 14.493], [1.253, 5.823, 18.799], [1.422, 3.162, 12.525], [3.933, 9.484, 19.567], [7.567, 7.689, 17.482], [2.048, 6.623, 12.372], [6.146, 6.681, 17.281], [3.451, 3.584, 15.877], [8.041, 7.667, 19.098], [0.229, 0.856, 12.406]]}, "structure_after_r2SCAN": {"cell_angstrom": [10.5, 10.5, 30.0], "elements": "O O O O O O O O O Si O O Si Si O Si Si Si O O O O O O O Si O O O O O Si O O O O O O O O O O Si Si Si O Si O O O Si O O O Si Si O O Si Si Si O Si O Si Si O O Si O Si Si O Hf O O Hf Hf Hf O O Hf Hf O O O O Hf O O O O Hf Hf Hf Hf Hf O O O O Hf Hf O O O Hf O Hf O O O Hf Hf O O Hf O O Hf O Hf O O O Hf Hf O O O O O O Hf O O O O O O O O O O O O O O O V O V O Ta O O O V O V O O O O O Ta V V O O O O", "tags": "0110111011010100010100100010011100100001110011011111110100010000010011112111221212211112112211111122211222221222112122222212122111112212221211111111111111111111111111111111", "positions_angstrom": [[2.528, 2.356, 7.819], [2.462, 7.623, 11.019], [9.307, 0.274, 10.583], [9.384, 2.866, 5.546], [4.607, 2.945, 13.078], [3.738, 5.547, 12.304], [7.747, 4.225, 12.135], [5.701, 1.542, 8.205], [5.128, 1.9, 10.652], [2.397, 8.49, 9.65], [9.777, 0.232, 5.816], [9.153, 8.214, 10.416], [1.121, 2.605, 8.593], [1.651, 1.778, 11.64], [4.651, 5.591, 5.277], [5.046, 5.304, 8.431], [5.757, 1.38, 6.592], [9.923, 9.516, 9.798], [10.267, 6.33, 7.632], [9.628, 2.766, 11.296], [6.161, 8.542, 7.934], [0.676, 4.146, 8.437], [3.629, 0.408, 19.473], [8.3, 8.687, 6.265], [2.06, 7.514, 8.417], [2.782, 2.344, 6.201], [3.056, 1.057, 11.919], [6.246, 7.569, 5.491], [6.214, 5.723, 7.399], [8.288, 1.14, 12.935], [1.082, 9.45, 9.85], [7.808, 8.111, 11.355], [2.756, 3.814, 5.513], [6.211, 10.37, 6.117], [7.513, 2.765, 9.874], [10.495, 1.789, 7.752], [9.468, 9.701, 8.271], [2.093, 6.323, 6.108], [4.251, 1.66, 5.979], [3.936, 9.038, 9.448], [1.386, 2.026, 10.066], [6.434, 8.446, 10.509], [6.706, 8.83, 6.437], [8.045, 3.649, 6.133], [2.647, 0.153, 16.542], [2.961, 7.632, 13.755], [3.29, 5.213, 6.095], [10.511, 2.718, 18.356], [3.505, 3.086, 18.534], [4.879, 6.632, 9.349], [4.54, 1.669, 12.111], [5.411, 4.04, 9.305], [5.438, 0.487, 12.732], [1.51, 1.314, 16.68], [1.117, 7.121, 7.146], [8.456, 3.747, 10.777], [1.428, 1.684, 5.552], [7.371, 4.934, 5.305], [9.78, 4.975, 8.398], [7.655, 5.509, 13.148], [6.162, 5.963, 5.794], [6.855, 2.518, 6.156], [9.676, 9.382, 6.7], [8.59, 4.231, 7.573], [10.389, 1.69, 6.12], [5.367, 8.19, 9.309], [3.717, 4.89, 7.626], [0.492, 8.458, 6.455], [9.472, 1.246, 11.864], [9.133, 4.965, 9.901], [5.965, 2.539, 9.466], [10.65, 1.3, 17.576], [5.193, 9.183, 24.832], [4.481, 4.586, 14.103], [1.663, 2.91, 20.336], [6.207, 5.412, 13.858], [3.444, 2.782, 24.402], [3.444, 8.031, 24.399], [8.727, 3.923, 19.008], [8.695, 6.742, 24.768], [8.24, 9.287, 17.293], [5.193, 5.367, 23.301], [6.944, 8.03, 24.4], [8.69, 4.364, 16.842], [10.786, 0.345, 18.929], [4.882, 6.344, 18.743], [5.347, 2.562, 20.646], [1.697, 0.117, 23.301], [6.44, 8.164, 19.97], [8.751, 5.635, 14.332], [1.691, 3.933, 24.825], [6.942, 9.497, 23.012], [3.46, 1.998, 20.65], [7.106, 1.583, 20.597], [6.808, 6.299, 20.569], [1.933, 9.64, 19.546], [4.215, 8.445, 15.126], [8.651, 5.776, 21.231], [1.694, 6.743, 24.768], [5.195, 1.493, 24.774], [3.444, 4.246, 23.01], [1.612, 4.149, 18.522], [7.552, 0.795, 17.195], [10.446, 9.501, 23.008], [3.446, 1.52, 22.82], [10.447, 6.772, 22.814], [10.444, 2.78, 24.395], [1.695, 9.184, 24.826], [10.395, 1.607, 20.698], [8.691, 3.931, 24.821], [6.94, 1.518, 22.814], [8.695, 1.491, 24.765], [10.465, 6.514, 20.661], [3.308, 6.523, 20.483], [6.944, 6.769, 22.816], [7.706, 6.676, 12.032], [6.942, 2.781, 24.395], [10.443, 4.25, 23.007], [10.449, 1.521, 22.812], [1.693, 5.366, 23.3], [3.446, 6.768, 22.816], [8.694, 0.115, 23.299], [1.636, 0.398, 21.172], [5.194, 3.934, 24.828], [10.419, 5.009, 19.328], [8.693, 5.366, 23.3], [5.194, 0.116, 23.305], [1.685, 5.571, 21.257], [5.848, 8.847, 14.264], [8.76, 0.389, 21.14], [3.666, 8.447, 19.99], [5.524, 10.513, 21.229], [3.447, 9.495, 23.008], [10.445, 8.033, 24.396], [8.83, 2.966, 20.839], [5.194, 6.741, 24.772], [1.694, 1.492, 24.772], [6.941, 4.248, 23.005], [6.423, 0.231, 18.82], [8.694, 9.182, 24.825], [9.706, 6.934, 16.443], [6.153, 2.491, 17.275], [5.033, 5.64, 21.19], [11.706, 8.004, 20.313], [2.98, 9.983, 15.126], [7.955, 9.13, 12.589], [4.062, 0.942, 16.841], [9.418, 1.045, 16.62], [10.435, 3.89, 14.446], [4.518, 2.582, 17.166], [0.927, 5.925, 12.6], [1.178, 4.39, 13.483], [6.937, 0.609, 15.312], [6.93, 10.376, 13.615], [8.053, 2.018, 18.77], [11.232, 4.787, 16.674], [4.531, 6.46, 15.838], [5.369, 6.941, 17.299], [2.257, 9.484, 17.574], [9.755, 5.155, 15.874], [4.969, 8.613, 17.212], [7.107, 4.929, 19.224], [2.423, 4.853, 14.487], [2.487, 5.815, 18.843], [1.769, 3.249, 12.335], [5.244, 9.567, 19.687], [8.607, 7.674, 17.55], [2.532, 6.679, 12.441], [7.109, 6.812, 17.188], [4.222, 3.598, 15.86], [9.106, 7.41, 19.14], [0.489, 0.944, 12.39]]}, "run_times": ["melt and quench of 2 cells with the learned potential PET-MAD, 64 runs (172 atoms): 4,335 to 5,712 s each on 4 vCPUs (AMD EPYC).", "r²SCAN relaxation, 128 runs (172 atoms): 114 to 1,247 s each on 16 vCPUs (AMD EPYC, Intel Xeon).", "HSE06 single point, 4 runs (172 atoms): 740 to 2,369 s each on 16 vCPUs (AMD EPYC, Intel Xeon)."]}